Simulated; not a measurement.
{"formula": "GaAlSb2", "space_group": "R3m", "property": "point defect", "of": {"defect": "Ga vacancy"}, "method": {"name": "HSE06 supercell at one k-point, with the atoms held where r²SCAN+rVV10 left them after a search in PBEsol, and corrected for its size", "program": "VASP 6.6.1, with our DFT code for the band gap and the permittivities, and pydefect 0.10.1 for the correction", "known_error": "This sort of defect wasn't checked systematically, but donors' levels deeper than 0.1 eV were 0.3 eV from measured ones on average, and anion vacancies' 0.5 eV."}, "notes": ["Charges from +1 to −3 were calculated, in a supercell of 48 atoms whose images lie 11.5 Å apart. There, at one mean-value k-point, away from Γ, VASP relaxed 24 defect structures with PBEsol, and then, with r²SCAN+rVV10, the best at each charge that the defect held. A relaxation stops, often at its first step in the second functional, once it is predicted to gain under 4 meV more in the first or 8 meV in the second, and that gain is counted. One that runs out of steps may have up to 50 meV left. The size correction (after Kumagai and Oba) uses a static permittivity of 13.6 to 13.8 by axis.", "A shallow level's depth isn't the hybrid's own, since the model takes its mass and permittivity from the study in r²SCAN.", "The remaining notes are on the crystal's structure and ground state.", "Without spin–orbit coupling, a narrow gap in r²SCAN+rVV10 of a compound of Sb, Te, Hg or Tl can be too wide as well as too narrow.", "With spin–orbit coupling a gap in r²SCAN+rVV10 is usually too narrow, so it needn't be nearer the real one than the gap without."], "caution": "Some of these results are doubtful; see the notes after them.", "values": {"host_band_gap_eV": 1.05, "stable_charges": [0, -1, -2, -3], "transition_levels": [{"charges": "0/-1", "above_valence_band_eV": 0.03, "below_conduction_band_eV": 1.02, "kind": "shallow acceptor"}, {"charges": "-1/-2", "above_valence_band_eV": null, "below_conduction_band_eV": null}, {"charges": "-2/-3", "above_valence_band_eV": null, "below_conduction_band_eV": null}]}, "structure": {"cell": {"a": 4.338, "c": 21.234}, "sites": [["Ga", "3a", 0, 0, 0], ["Al", "3a", 0, 0, 0.4997], ["Sb", "3a", 0, 0, 0.1246], ["Sb", "3a", 0, 0, 0.6253]], "relaxed_in": "r²SCAN+rVV10", "starting_structure": "a calculated one from the Materials Project"}, "ground_state": {"method": "r²SCAN+rVV10", "program": "our DFT code", "energy_above_hull_meV_per_atom": 3, "magnetic_order": "none"}, "notes_on_the_results": {"notes": ["VASP then ran HSE06 on four of the defect's structures and on the perfect cell, with the atoms held. Those are the states that were stable in r²SCAN or might become so, and the hybrid hasn't tested any other charge. The valence-band top is the perfect cell's highest level, moved by r²SCAN's step from its k-point to the true top, and the gap of 1.0 eV is HSE06's by our DFT code. These values leave out spin–orbit coupling, which narrows the ground state's gap by 0.21 eV.", "A carrier is widely spread in the hybrid. In so small a cell its exchange with itself and the size correction then make its level too deep, so that isn't settled. In our tests such acceptors came out 0.15 to 0.35 eV deeper than measured.", "As the Fermi level rises through the gap, the defect's charge goes from 0 to −1, then −2, then −3. (0/−1) is shallow: no deeper state of its hole was found, and a hydrogen-like model with a calculated band mass of 0.35 free-electron masses binds it by roughly 0.025 eV. (−1/−2) isn't settled, and came out 0.59 eV above the valence-band top and 0.45 eV below the conduction-band bottom. (−2/−3) isn't settled, and came out 0.88 eV above the valence-band top and 0.17 eV below the conduction-band bottom. No positive state was found to be stable in the gap.", "Counting from the valence-band top, the study from r²SCAN+rVV10's energies, in the same gap, has (0/−1) shallow, about 0.025 eV from the valence-band top by a hydrogen-like model; (−1/−2) at 0.49 eV; (−2/−3) at 0.72 eV.", "At a charge of −3, its 4 nearest Sb (at first 2.65 Å away) move about 0.3 Å inwards. At a charge of −2, with one unpaired electron and 38% of the atoms' spin on two Sb, its 4 nearest Sb (at first 2.65 Å away) move by 0.2 to 0.4 Å inwards. At a charge of −1, its 4 nearest Sb (at first 2.65 Å away) move by 0.2 to 0.4 Å inwards.", "In HSE06 some of the charge is in a band at a charge of 0, so that state is left out.", "At a charge of −1 and −2 a carrier has a wide orbital, which in so small a cell gains up to 0.09 eV too much by exchange with itself, so it may be bound that much less.", "At a charge of −1 or above, the vacancy's holes can bond the anions around it in many ways. So further starting structures brought those anions together, or moved one towards the empty site. The most promising new structures, if any, were also relaxed in r²SCAN+rVV10, and count where it finds them clearly lower. A still lower one isn't ruled out. That near the conduction-band bottom, and at so high a charge, (−2/−3) may not lie in the gap at all, given the error of the correction for the cell's size.", "These further numbers aren't settled. A state at a charge of 0 isn't counted, since some of the charge is in a band. If it is counted, then by HSE06's own states, at 0, −1, −2 and −3, (0/−1) lies 0.23 eV above the valence-band top. The energy of so spread a hole depends on the cell. At its one k-point, the perfect crystal's highest filled level lies 0.11 eV below the valence-band top, and the hole gains up to 0.09 eV by exchange with itself."]}, "run_times": {"this_property": ["Our DFT code, r²SCAN single point, 2 runs (4 atoms): 5 s (108 k-points) and 8 s (392 k-points) on 4 vCPUs (AMD EPYC).", "Our DFT code, r²SCAN single point with band energies, 4 runs (4 atoms, 196 k-points): from 6 s (bands at 4 k-points) to 12 s (bands at 98 k-points) on 4 vCPUs, summing to 32 s.", "Our DFT code, HSE06 single point with band energies (4 atoms, 108 k-points, bands at 1 k-point): 20 s on 16 vCPUs (AMD EPYC).", "Our DFT code, r²SCAN DFPT Γ-point phonons, permittivity and Born charges with their ground state (4 atoms, 392 k-points, further k-points of its own for the field's response): 2.6 min on 4 vCPUs (Intel Xeon 6975P-C).", "pydefect, finite-size charge corrections, 28 runs: 2 to 4 s each on 4 vCPUs, summing to 73 s.", "Its runs, timed or not, include those on the perfect crystal, and the semilocal search for the defect's structures."]}}